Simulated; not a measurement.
{"formula": "Ca2Ag2Sn", "space_group": "P4/mbm", "property": "electric field gradients and quadrupole couplings", "method": {"name": "r²SCAN", "program": "dft", "known_error": "In our tests on 74 crystals, 83 quadrupole couplings of various elements lay typically 10% from the measured ones, and within 25% four times in five, though small ones can be far off."}, "notes": ["The gradients are for atoms at rest. Vzz is the tensor's principal value of largest size. A coupling is the size of eQVzz/h, for the isotope's tabulated quadrupole moment Q (Stone, IAEA, INDC(NDS)-0833, 2021).", "Spin–orbit coupling is left out, which can move the gradients at and beside Sn. In our tests it moved some heavy elements' by next to nothing, and Bi's in Bi₂Se₃ by over half."], "caution": "Some of these results are doubtful; see the notes after them.", "values": {"sites": {"Ca": {"Vzz_1e21_V_per_m2": 1.24, "asymmetry": 0.55, "Vzz_axis": "at right angles to c", "isotope": "43Ca", "quadrupole_coupling_size_MHz": 1.23, "highest_NQR_line_MHz": 0.254}, "Ag": {"Vzz_1e21_V_per_m2": 9.63, "asymmetry": 0.06}, "Sn": {"Vzz_1e21_V_per_m2": 6.86, "asymmetry": 0.0}}}, "structure": {"cell": {"a": 7.799, "c": 4.096}, "sites": [["Ca", "4g", 0.1791, 0.6791, 0], ["Ag", "4h", 0.377, 0.877, 0.5], ["Sn", "2b", 0, 0, 0.5]], "relaxed_in": "r²SCAN", "starting_structure": "a calculated one from the Alexandria database"}, "ground_state": {"method": "r²SCAN", "program": "dft", "energy_above_hull_meV_per_atom": 82, "magnetic_order": "none"}, "notes_on_the_results": {"notes": ["At Ag and Sn, a coarser mesh of k-points may change the gradient by up to a quarter, or by 0.04 × 10²¹ V/m² where it is small.", "The remaining notes are on the crystal's structure and ground state.", "Another structure of this formula, one from OQMD in space group C2/c, lies 75 meV per atom below the crystal."]}, "run_times": {"this_property": ["r²SCAN single point with electric field gradients (10 atoms, 1,620 k-points): 23 s on 16 vCPUs (Intel Xeon).", "r²SCAN single point with electric field gradients (10 atoms, 704 k-points): 41 s on 4 vCPUs (Intel Xeon).", "Together these used 8.9 vCPU-minutes."]}}